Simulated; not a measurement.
{"formula": "BiInSeS2", "space_group": "P2_1/m", "property": "electric field gradients and quadrupole couplings", "method": {"name": "r²SCAN+rVV10", "program": "dft", "known_error": "In our tests on 74 crystals, 83 quadrupole couplings of various elements lay typically 10% from the measured ones, and within 25% four times in five, though small ones can be far off."}, "notes": ["The gradients are for atoms at rest. Vzz is the tensor's principal value of largest size. A coupling is the size of eQVzz/h, for the isotope's tabulated quadrupole moment Q (Stone, IAEA, INDC(NDS)-0833, 2021, and for Bi arXiv:2503.19488). A site's number counts its element's sites in the structure's order. The gradients are calculated with harder PAW data than usual, which can change the gradients at elements other than Bi by about a tenth.", "Spin–orbit coupling is left out, which can move the gradients at and beside Bi and In. In our tests it moved some heavy elements' by next to nothing, and Bi's in Bi₂Se₃ by over half.", "The remaining notes are on the crystal's structure and ground state.", "With spin–orbit coupling a gap in r²SCAN+rVV10 is usually too narrow, so it needn't be nearer the real one than the gap without."], "caution": "Some of these results are doubtful; see the notes after them.", "values": {"sites": {"Bi": {"Vzz_1e21_V_per_m2": 25.6, "asymmetry": 0.59, "Vzz_axis": "along b", "isotope": "209Bi", "quadrupole_coupling_size_MHz": 261, "highest_NQR_line_MHz": 42.2}, "In": {"Vzz_1e21_V_per_m2": -16.6, "asymmetry": 0.06, "isotope": "115In", "quadrupole_coupling_size_MHz": 309, "highest_NQR_line_MHz": 51.5}, "Se": {"Vzz_1e21_V_per_m2": -17.9, "asymmetry": 0.79}, "S1": {"Vzz_1e21_V_per_m2": 3.87, "asymmetry": 0.84, "isotope": "33S", "quadrupole_coupling_size_MHz": 6.5, "highest_NQR_line_MHz": 3.61}, "S2": {"Vzz_1e21_V_per_m2": 4.94, "asymmetry": 0.75, "isotope": "33S", "quadrupole_coupling_size_MHz": 8.29, "highest_NQR_line_MHz": 4.52}}}, "structure": {"cell": {"a": 6.403, "b": 5.333, "c": 7.867, "beta": 83.37}, "sites": [["Bi", "2e", 0.2504, 0.25, 0.0869], ["In", "2e", 0.1221, 0.25, 0.6382], ["Se", "2e", 0.4806, 0.25, 0.7508], ["S", "2e", 0.8935, 0.25, 0.933], ["S", "2e", 0.9365, 0.25, 0.3801]], "relaxed_in": "r²SCAN+rVV10", "starting_structure": "a calculated one from the Alexandria database"}, "ground_state": {"method": "r²SCAN+rVV10", "program": "dft", "energy_above_hull_meV_per_atom": 110, "magnetic_order": "none"}, "notes_on_the_results": {"notes": ["By Löwdin's projections, Bi's p orbital along the axis of Vzz holds 0.68 electrons, and the two across it 0.75 each on average. These counts move charge from anions to cations, so they compare only between sites with like neighbours, and to about 0.03 electron. In our tests an imbalance of under 0.2 electron followed the gradient poorly.", "Where the asymmetry is near 1, Vzz's sign and axis say little.", "The remaining notes are on the crystal's structure and ground state.", "Spin–orbit coupling narrows the gap in r²SCAN+rVV10 little, if at all. In our tests on such compounds of Pb, Bi or Po, that gap was typically 20 to 30% narrower than HSE06's, which may itself be too wide."]}, "run_times": {"this_property": ["r²SCAN+rVV10 single point with electric field gradients (10 atoms, 150 k-points, 800 eV cutoff): 20 s on 16 vCPUs (AMD EPYC).", "r²SCAN+rVV10 single point (10 atoms, 150 k-points): 10 s on 16 vCPUs (AMD EPYC).", "Together these used 8.0 vCPU-minutes."]}}